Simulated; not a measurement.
{"formula": "Lu3AlO6", "space_group": "Cmc2_1", "property": "point defect", "of": {"defect": "Zr on Lu's site", "site": ["Lu", "4a", 0, 0.1023, 0]}, "method": {"name": "DD-RSH-CAM supercell at one k-point, with the atoms held where r²SCAN left them after a search in PBEsol, and corrected for its size", "program": "VASP 6.6.1, with our DFT code for the band gap and the permittivities, and pydefect 0.10.1 for the correction", "known_error": "Seventeen donors' levels were 0.19 eV from measured ones on average, but the six deeper than 0.1 eV were 0.4 off and the worst 1.7."}, "notes": ["VASP then ran DD-RSH-CAM on six of the defect's structures and on the perfect cell, with the atoms held. Those are the states that were stable in r²SCAN or might become so, with any other spin that lay lowest in PBEsol but that neither of the two could hold, and the hybrid hasn't tested any other charge. The valence-band top is the perfect cell's highest level, moved by r²SCAN's step from its k-point to the true top, and the gap of 7.2 eV is DD-RSH-CAM's by our DFT code. DD-RSH-CAM's share of exact exchange falls from 100% at short range to 26% at long range, which is the inverse of the crystal's electronic permittivity, and is half way between at 0.3 Å.", "Each charge's spin was chosen at a k-point that splits degenerate levels, and in PBEsol unless another came close there, so a higher one may be the true one. Only the nearest neighbours are listed, so longer bonds may be left out.", "The remaining notes are on the crystal's structure and ground state.", "The gap in r²SCAN is typically 20 to 30% too narrow, by our tests."], "caution": "Some of these results are doubtful; see the notes after them.", "values": {"host_band_gap_eV": 7.25, "stable_charges": [1, 0, -1, -2], "further_charges_may_be_stable": true, "transition_levels": [{"charges": "+1/0", "above_valence_band_eV": 6.39, "below_conduction_band_eV": 0.85}, {"charges": "0/-1", "above_valence_band_eV": 7.05, "below_conduction_band_eV": 0.2}, {"charges": "-1/-2", "above_valence_band_eV": 7.12, "below_conduction_band_eV": 0.12}]}, "structure": {"cell": {"a": 8.642, "b": 10.806, "c": 5.269}, "sites": [["Lu", "4a", 0, 0.1023, 0], ["Lu", "8b", 0.192, 0.3947, 0.0486], ["Al", "4a", 0, 0.3049, 0.5818], ["O", "4a", 0, 0.2852, 0.2499], ["O", "4a", 0, 0.4572, 0.7091], ["O", "8b", 0.1553, 0.2367, 0.7508], ["O", "8b", 0.1609, 0.0178, 0.2749]], "relaxed_in": "r²SCAN", "starting_structure": "a calculated one from the Materials Project"}, "ground_state": {"method": "r²SCAN", "program": "our DFT code", "energy_above_hull_meV_per_atom": 30, "magnetic_order": "none"}, "notes_on_the_results": {"notes": ["Charges from +1 to −3 were calculated, in a supercell of 80 atoms whose images lie 10.1 Å apart. There, at one mean-value k-point, away from Γ, VASP relaxed 23 defect structures with PBEsol, and then, with r²SCAN, the best at each charge that the defect held. A relaxation stops, often at its first step in the second functional, once it is predicted to gain under 4 meV more in the first or 8 meV in the second, and that gain is counted. One that runs out of steps may have up to 50 meV left. The size correction (after Kumagai and Oba) uses a static permittivity of 12.8 to 13.6 by axis. Of two sites it is on the one that is lowest at a charge of +1, by 0.17 eV in PBEsol. Its other charges were started only there, and on another site its levels may differ.", "As the Fermi level rises through the gap, the defect's charge goes from +1 to 0, then −1, then −2. (+1/0) lies 6.39 eV above the valence-band top and 0.85 eV below the conduction-band bottom. (0/−1) lies 7.05 eV above the valence-band top and 0.20 eV below the conduction-band bottom. (−1/−2) lies 7.12 eV above the valence-band top and 0.12 eV below the conduction-band bottom.", "Counting from the valence-band top, the study from r²SCAN's energies, in HSE06's gap of 5.8 eV, has (+1/0) at 4.63 eV. That puts (+1/0) 1.16 eV below HSE06's conduction-band bottom. That study's energy at a charge of 0 isn't plain r²SCAN's, whose self-interaction tends to spread a carrier. The trapped electron's energy is taken from its orbital, as calculated in the same structure without that carrier. Not all of that study's levels are settled.", "At a charge of +1, it has 7 O at 2.11 to 2.34 Å, where Lu had 7 O at 2.21 to 2.37 Å. At a charge of 0, with one unpaired electron and 88% of the atoms' spin on one Zr, it has 7 O at 2.19 to 2.39 Å, where Lu had 7 O at 2.21 to 2.37 Å. At a charge of −1, it has 7 O at 2.02 to 2.38 Å, where Lu had 7 O at 2.21 to 2.37 Å. At a charge of −2, with one unpaired electron and 75% of the atoms' spin on one Zr, it has 7 O at 2.05 to 2.47 Å, where Lu had 7 O at 2.21 to 2.37 Å.", "With self-interaction taken out, the study in r²SCAN traps an electron 1.16 eV from the conduction-band bottom, at a charge of 0. Methods can differ by half an eV or more on such a carrier, even on one structure.", "Where Zr has a partly filled d or f shell, its levels are less sure, since its structures and spins come from semilocal functionals, and a hybrid too can misplace such a shell. That near the conduction-band bottom, and at so high a charge, (−1/−2) may not lie in the gap at all, given the error of the correction for the cell's size.", "No starting structure put a second electron into the first one's distortion, so a state with two may lie lower than any here, which would deepen its level or add one.", "The charge −1 is stable by only 0.04 eV, which is within this method's error, so it may not be stable at all. In the study in r²SCAN, the last electron at a charge of −1 and −2 is bound hardly more deeply, if at all, than one that traps itself in the perfect crystal, which gains 0.30 eV with its self-interaction avoided. So it may belong or pass to the host, and those charges may not be stable. In our tests on nine oxides of Zn, Cd or main-group metals, DD-RSH-CAM's gap was always wider than the measured one, by 0.7 eV on average. So this gap may be too wide, and levels may lie nearer one edge or both than is given."]}, "run_times": {"this_property": ["Our DFT code, r²SCAN DFPT permittivity and Born charges with their ground state (20 atoms, 48 k-points, further k-points of its own for the field's response): 24 s on 16 vCPUs (AMD EPYC).", "Our DFT code, RPA@r²SCAN dielectric matrix at one q-point with its ground state (20 atoms, 2 k-points, 1,026 empty bands, 150 eV screening cutoff): 15 s on 16 vCPUs (AMD EPYC).", "Our DFT code, DD-RSH-CAM single point (20 atoms, 36 k-points): 99 s on 16 vCPUs (Intel Xeon).", "Our DFT code, DD-RSH-CAM's screened stand-in single point with band energies (20 atoms, 36 k-points, bands at 1 k-point): 88 s on 16 vCPUs (AMD EPYC).", "Our DFT code, r²SCAN single point (20 atoms, 48 k-points): 12 s on 4 vCPUs (AMD EPYC).", "Our DFT code, HSE06 single point with band energies (20 atoms, 36 k-points, bands at 1 k-point): 77 s on 16 vCPUs (AMD EPYC).", "Our DFT code, r²SCAN single point with band energies (20 atoms, 90 k-points, bands at 4 k-points): 28 s on 4 vCPUs (AMD EPYC).", "Our DFT code, r²SCAN DFPT Γ-point phonons, permittivity and Born charges with their ground state (20 atoms, 48 k-points, further k-points of its own for the field's response): 64 s on 16 vCPUs (AMD EPYC).", "pydefect, finite-size charge corrections, 36 runs: 2 to 4 s each on 4 vCPUs, summing to 1.7 min.", "Its runs, timed or not, include those on the perfect crystal, and the semilocal search for the defect's structures."]}}